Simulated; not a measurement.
{"reaction": "Pb(NH2)2 → Pb(NH2) + NH2", "what": "Loss of NH2 from diamidolead as a radical, in the gas", "ligands": {"NH2": "amido"}, "about": "Each species is calculated as one uncharged molecule in vacuum, in its lowest form found, whatever its form in a real solid, liquid or vapour. Molecules are chosen to fill series, and some have never been made.", "series": ["Loss of NH2 from M(NH2)2 as a radical, in the gas", "Loss of X from PbX2 as a radical, in the gas"], "method": {"program": "The DFT code, in Gaussian basis sets, with all electrons and scalar relativity (X2C).", "structures": "Shapes, conformers and spins were searched with the learned potential OrbMol-v2. The lowest few of each spin were then relaxed in PBE0-D3(BJ), which also gave the harmonic vibrations. That used x2c-TZVPPall on C and H, and the energies' basis on other atoms.", "energies": "Single points on those structures, each with a search for lower electronic states, in x2c-TZVPPall (quadruple zeta from K on) with added diffuse functions, and with no counterpoise correction. Open shells are unrestricted, and so is a singlet where that lowers it. Each species has the spin that is lowest in ωB97M-V, which is the main method. ωB97M(2) is a double hybrid.", "CCSD(T)": "On restricted Hartree–Fock orbitals, in x2c-TZVPPall, plus MP2's change on going to x2c-QZVPPall with added diffuse functions. Hf to Hg instead have cc-pwCVTZ-PP and cc-pwCVQZ-PP, with core potentials. The valence is correlated, with any shells just under it, and the rest is frozen. It isn't extrapolated to a complete basis.", "thermal_terms": "An ideal gas at 1 bar, of rigid rotors with PBE0-D3(BJ)'s unscaled harmonic vibrations. The entropy of modes under about 100 cm⁻¹ is damped by Grimme's formula. Only one conformer counts, so entropies and free energies of floppy molecules are rough. All the methods share these terms, and the spin–orbit shift.", "charges_and_bond_orders": "Intrinsic charges and spin populations come from the DFT code's own form of intrinsic atomic orbitals, and bond orders are Wiberg–Mayer indices in similar orbitals.", "spin_orbit_coupling": "Its shift is that of self-consistent two-component PBE0, in a triple-zeta basis with spin–orbit core potentials on heavy atoms. A light degenerate radical has its first-order lowering instead, and a free F, Cl or Br atom has its hydride's shift plus that lowering (an atom's from the DFT code's built-in PBE atom)."}, "check_against_measurements": "This reaction counts as unchecked, as the check had too few cases like it. On 36 measured main-group bond enthalpies (nearly all to H, halogens or alkyls, and none of them to Ga or In), ωB97M-V is off by a mean of 10 kJ/mol (3.1%), and passes the marks that were set beforehand.", "check_of_the_search": "Of 139 random reactions that were searched again, with 2.5 times the effort and other random starts, 0 of 263 species and 2 of 32 saddles came out over 4 kJ/mol lower. The largest fall in a barrier was 41 kJ/mol (13%). The reaction enthalpies moved by a mean of 0.1 kJ/mol (0.04%). That leaves out 1 whose repeat hadn't ended.", "products_less_reactants": {"enthalpy_at_298_K_kJ_per_mol": {"ωB97M-V": 254.5, "PBE0-D3(BJ)": 247.8, "r²SCAN-D4": 243.3, "ωB97M(2)": 259.6, "CCSD(T)": 252.9}, "agreement": "The 5 values agree on its sign. They span 16 kJ/mol, or 6% of ωB97M-V's.", "its_parts_kJ_per_mol": {"ωB97M-V electronic energy": 291.5, "spin–orbit shift": -25.6, "PBE0-D3(BJ) zero-point energy": -15.0, "heating to 298 K": 3.6}, "PBE0-D3(BJ)_entropy_at_298_K_J_per_mol_K": 144, "ωB97M-V_Gibbs_energy_at_1_bar_kJ_per_mol": {"298 K": 212, "500 K": 183, "700 K": 155}, "D3(BJ)_dispersion's_part_of_PBE0's_value_kJ_per_mol": 4.8}, "the_broken_bond_in_PBE0-D3(BJ)": {"ligand": "NH2", "distances_Å": {"Pb–N": 2.12}, "bond_order": 1.02, "relaxed_force_constant_N_per_m": 211, "ligand's_intrinsic_charge_e": -0.38, "ligand's_Bader_charge_e": -0.53, "electronic_energy_to_part_the_unrelaxed_fragments_kJ_per_mol": 288, "their_relaxation_afterwards_kJ_per_mol": {"the rest": -1, "the ligand": -4}}, "ceilings_on_the_rate": {"method": "A rough ceiling, as no path was searched: the equilibrium constant, times the rate at which the two products would rejoin if every collision of hard spheres 5 Å across did so, and at most kT/h. A barrier to rejoining, a change of spin or the need to line up makes the real rate lower, perhaps by powers of ten. It's the forward rate alone, in the high-pressure limit, so a small molecule at a reactor's pressure can be far slower, and a surface far faster. The rates aren't checked against measurements, and an error of 10 kJ/mol changes one 8-fold at 300 °C. The methods share their entropies, whose error can be tenfold too, and isn't in the spread.", "200 °C": {"log10_of_the_rate_per_s": {"ωB97M-V": -10.6, "PBE0-D3(BJ)": -9.9, "r²SCAN-D4": -9.4, "ωB97M(2)": -11.2, "CCSD(T)": -10.4}, "spread_across_methods_in_powers_of_ten": 1.8, "in_ωB97M-V": {"set_by": "the products' parting", "ΔH_kJ_per_mol": 253, "log10_of_the_prefactor_of_exp(−ΔH/RT)_per_s": 17.3}}, "300 °C": {"log10_of_the_rate_per_s": {"ωB97M-V": -5.8, "PBE0-D3(BJ)": -5.2, "r²SCAN-D4": -4.8, "ωB97M(2)": -6.3, "CCSD(T)": -5.6}, "spread_across_methods_in_powers_of_ten": 1.5, "in_ωB97M-V": {"set_by": "the products' parting", "ΔH_kJ_per_mol": 252, "log10_of_the_prefactor_of_exp(−ΔH/RT)_per_s": 17.2}}, "400 °C": {"log10_of_the_rate_per_s": {"ωB97M-V": -2.4, "PBE0-D3(BJ)": -1.9, "r²SCAN-D4": -1.5, "ωB97M(2)": -2.8, "CCSD(T)": -2.3}, "spread_across_methods_in_powers_of_ten": 1.3, "in_ωB97M-V": {"set_by": "the products' parting", "ΔH_kJ_per_mol": 250, "log10_of_the_prefactor_of_exp(−ΔH/RT)_per_s": 17.0}}}, "species": [{"species": "Pb(NH2)2", "name": "diamidolead", "formula": "H4N2Pb", "spin": "singlet", "spins_tried": ["singlet", "triplet"], "starts_relaxed": {"by the learned potential": 38, "by DFT, until clearly higher": 6}, "in_PBE0-D3(BJ)": {"bonds_to_the_centre": [{"ligand": "NH2", "count": 2, "distances_Å": {"Pb–N": 2.12}, "bond_order": 1.02, "relaxed_force_constant_N_per_m": 211, "ligand's_intrinsic_charge_e": -0.38}], "angles_degrees": {"N–Pb–N": [93]}, "centre's_charge_e": {"intrinsic": 0.76, "Bader": 1.06}, "dipole_moment_D": 0.78, "highest_filled_level_eV": -6.38, "orbital_gap_eV": 5.0, "zero_point_energy_kJ_per_mol": 126.6, "entropy_at_298_K_J_per_mol_K": 323, "strongest_harmonic_infrared_bands_[cm⁻¹,km/mol]": [[216, 316], [525, 125], [544, 71], [676, 27], [3687, 20]], "atoms_Å": "Pb 0.000 0.000 0.000; N -0.811 -0.553 -1.879; H -0.247 -0.586 -2.714; H -1.624 -1.142 -1.981; N -1.684 -0.733 1.059; H -2.546 -1.009 0.611; H -1.851 -0.497 2.025"}}, {"species": "Pb(NH2)", "name": "amidolead", "formula": "H2NPb", "spin": "doublet", "⟨S²⟩_in_ωB97M-V": 0.753, "spins_tried": ["doublet", "quartet"], "starts_relaxed": {"by the learned potential": 34, "by DFT, until clearly higher": 6}, "in_PBE0-D3(BJ)": {"bonds_to_the_centre": [{"ligand": "NH2", "count": 1, "distances_Å": {"Pb–N": 2.111}, "bond_order": 1.15, "relaxed_force_constant_N_per_m": 261, "ligand's_intrinsic_charge_e": -0.33}], "centre's_charge_e": {"intrinsic": 0.33, "Bader": 0.51}, "centre's_intrinsic_spin_population": 1.03, "dipole_moment_D": 0.05, "highest_filled_level_eV": -4.36, "orbital_gap_eV": 2.28, "zero_point_energy_kJ_per_mol": 61.2, "entropy_at_298_K_J_per_mol_K": 272, "strongest_harmonic_infrared_bands_[cm⁻¹,km/mol]": [[305, 186], [547, 99], [589, 12], [3571, 8], [3685, 28]], "atoms_Å": "Pb 0.000 0.000 0.000; N -0.609 0.154 -2.015; H -0.231 -0.396 -2.771; H -1.317 0.788 -2.352"}}, {"species": "NH2", "name": "aminyl radical", "formula": "H2N", "smiles": "[NH2]", "spin": "doublet", "⟨S²⟩_in_ωB97M-V": 0.753}], "run_times": ["search over shapes, conformers and spins, with the learned potential OrbMol-v2, 3 runs (3 to 7 atoms): 13 to 49 s each on 4 vCPUs (AMD EPYC).", "PBE0-D3(BJ) relaxations and vibrations, in the DFT code, 3 runs (3 to 7 atoms): 11 to 653 s each on 4 vCPUs (AMD EPYC).", "single points in four functionals, with PBE0's charges and bond orders, in the DFT code, 3 runs (3 to 7 atoms): 13 to 87 s each on 4 vCPUs (AMD EPYC).", "PBE0 single points without and with spin–orbit coupling, in the DFT code, 3 runs (3 to 7 atoms): 6 to 18 s each on 4 vCPUs (AMD EPYC).", "CCSD(T) in a triple-zeta basis, and MP2 in a quadruple-zeta one, in the DFT code, 2 runs (4 to 7 atoms): 23 to 41 s each on 8 vCPUs (AMD EPYC).", "CCSD(T) in a triple-zeta basis, and MP2 in a quadruple-zeta one, in the DFT code (3 atoms): 6 s on 4 vCPUs (AMD EPYC).", "PBE0-D3(BJ) single points of the two unrelaxed fragments, in the DFT code (4 atoms): 12 s on 4 vCPUs (AMD EPYC)."]}